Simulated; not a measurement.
{"formula": "ZrS2", "space_group": "P-3m1", "property": "relaxed structure and ground state", "method": {"name": "PBE0", "program": "dft", "in_general": "The crystal is relaxed with density functional theory in a plane-wave PAW code, using PBE0, a hybrid functional with a quarter of exact exchange, with spin. DFT starts from a learned potential's guess (PET-MAD or PET-OMat) where that lies near the starting structure, and from the starting structure too where the guess goes far. A few collinear magnetic orders are tried wherever a moment survives, and the relaxation keeps the starting symmetry unless such an order lowers it. All this is at 0 K, for perfectly ordered crystals, without zero-point energy, spin–orbit coupling, a Hubbard U or long-range dispersion forces. Here r²SCAN relaxes each crystal first and searches its magnetic orders. PBE0 then relaxes it again on a coarser k-mesh, and its energy is corrected to the usual mesh by the change that r²SCAN shows between the two. In HSE06, where we tested it, that leaves an error of about 2 meV per atom in an insulator, and up to 20 in a metal. Where both functionals give a crystal no moments and a gap of over 0.15 eV, and r²SCAN shows that the coarser mesh displaces its structure, that is corrected in the same way.", "caveats": ["PBE0 is meant for wide gaps. In our tests, those that it put under 5 eV were 0.5 eV too wide on average, though ZnO's and AgCl's were a little too narrow."]}, "values": {"volume_Å3_per_atom": 25.82, "density_g_per_cm3": 3.33, "formation_energy_eV_per_atom": -1.76, "band_gap_eV": 2.64, "least_direct_gap_eV": 3.27, "magnetic_order": "none"}, "structure": {"cell": {"a": 3.676, "c": 6.619}, "sites": [["Zr", "1a", 0, 0, 0], ["S", "2d", "1/3", "2/3", 0.2167]], "relaxed_in": "PBE0", "starting_structure": "a calculated one from the Materials Project", "before_relaxation": {"space_group": "P-3m1", "cell": {"a": 3.691, "c": 6.041}, "sites": [["Zr", "1a", 0, 0, 0], ["S", "2d", "1/3", "2/3", 0.2379]]}}, "notes_on_the_results": {"notes": ["Relaxed ZrS₂: space group P-3m1, 3 atoms in the primitive cell, 25.82 Å³ per atom, 3.33 g/cm³", "Neighbours: Zr has 6 S at 2.56 Å [ZrS₆ octahedron]. S has 3 Zr at 2.56 Å. The shortest Zr–Zr distance is 3.68 Å.", "The strongest bonds, judged by their lengths, form layers, and the shortest contact between those is S–S at 4.31 Å.", "Formation energy: −1.760 eV per atom, from hcp Zr (space group P6_3/mmc) and orthorhombic S₈ (space group Fddd).", "Magnetism: no moments.", "r²SCAN had relaxed the crystal to 23.99 Å³ per atom.", "Band gap (PBE0): 2.64 eV, indirect, from Γ to L. The least direct gap is 3.27 eV, at Γ. On this structure r²SCAN's gap is 1.48 eV, and its least direct gap is 2.02 eV. PBE0 is meant for wide gaps. In our tests, those that it put under 5 eV were 0.5 eV too wide on average, though ZnO's and AgCl's were a little too narrow."]}, "run_times": {"this_calculation": ["r²SCAN single point, 5 runs (3 atoms): from 2 s (75 k-points) to 4 s (576 k-points) on 4 vCPUs, summing to 13 s.", "r²SCAN relaxation, 4 runs (3 atoms): from 5 s (144 k-points, 6 steps) to 29 s (576 k-points, 11 steps) on 4 vCPUs (Intel Xeon), summing to 52 s.", "PBE0 relaxation, 2 runs (3 atoms, 75 k-points): 15 s (2 steps) and 38 s (9 steps) on 16 vCPUs.", "PBE0 single point (3 atoms, 75 k-points): 16 s on 16 vCPUs (Intel Xeon).", "r²SCAN single point with band energies, 2 runs (3 atoms, 144 k-points): 1 s (bands at 26 k-points) and 3 s (bands at 125 k-points) on 4 vCPUs (AMD EPYC).", "PBE0 single point with band energies (3 atoms, 243 k-points, bands at 3 k-points): 16 s on 16 vCPUs (AMD EPYC).", "Together these used 27 vCPU-minutes."]}}